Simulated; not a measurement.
{"formula": "Ca3Zn2Sn4", "space_group": "C2/m", "property": "relaxed structure and formation energy", "method": {"name": "r²SCAN", "program": "dft", "known_error": "On alloys and other crystals with few anions or none in our tests, it missed measured formation enthalpies by 0.05 eV per atom and volumes by 1.5% on average. Its competing phases and elements may have used any of our builds. Put on one zero, their energies agreed within 0.13 meV per atom in nine of ten, but about one magnetic run in fifty ended in another state."}, "notes": ["A learned potential took the relaxation's first steps, and DFT finished it. No distortion of lower symmetry was looked for, except any that an order of spins or orbitals brings, so the crystal may be unstable against one.", "The values with spin–orbit coupling rest on a further run, with no atom moved. All the others leave it out.", "The hull is built from a list of measured and predicted phases of these elements, in the same method. Most of those were relaxed by a learned potential and then loosely by DFT, which in a few left the potential's cell as it was.", "The states at the Fermi level are averaged over about 0.1 eV.", "A label such as Ca1 counts that element's sites, in the structure's order.", "The formation energy is relative to fcc Ca, hcp Zn and grey Sn.", "Our list of phases has no other structure of this formula, so none was compared.", "r²SCAN puts grey tin, the reference for Sn, about 0.1 eV per atom too far below white tin, the metal (against the real difference in Mehl et al., arXiv:2010.07168). So a metal's formation energy can be about 0.1 eV too high for each Sn atom, as our fit to measured intermetallics also finds, with a wide scatter. That changes its energy above the hull only where elemental Sn is a competing phase."], "values": {"formation_energy_eV_per_atom": -0.54, "energy_above_hull_meV_per_atom": 36, "cohesive_energy_eV_per_atom": 3.01, "band_gap_eV": 0.0, "states_at_fermi_level_per_eV_per_atom": 0.18, "unenhanced_sommerfeld_coefficient_mJ_per_K2_per_mol_of_atoms": 0.42, "density_g_per_cm3": 5.22, "volume_Å3_per_atom": 25.68, "magnetic_order": "none", "formation_energy_with_spin_orbit_eV_per_atom": -0.541, "band_gap_with_spin_orbit_eV": 0.0, "states_at_fermi_level_with_spin_orbit_per_eV_per_atom": 0.18, "dimensions_of_bonding": 3, "is_polar": false, "nearest_neighbours_Å": {"Zn–Sn": 2.72, "Ca–Zn": 3.16, "Ca–Sn": 3.22}, "neighbours": {"Ca1": "8 Sn (4 at 3.26, 2 at 3.32 and 2 at 3.80 Å) and 4 Ca at 4.00 Å", "Ca2": "4 Zn (1 at 3.16, 2 at 3.27 and 1 at 3.83 Å), 7 Sn at 3.22 to 3.47 Å and 3 Ca (1 at 3.94 and 2 at 4.00 Å) [1 more Sn at 3.89 Å]", "Zn": "4 Sn (1 at 2.72, 2 at 2.74 and 1 at 2.85 Å), 2 Zn at 3.03 Å and 4 Ca (1 at 3.16, 2 at 3.27 and 1 at 3.83 Å)", "Sn1": "3 Zn (2 at 2.74 and 1 at 2.85 Å), 1 Sn at 3.03 Å and 5 Ca (2 at 3.23, 1 at 3.32 and 2 at 3.47 Å) [1 more Ca at 3.89 Å]", "Sn2": "1 Zn at 2.72 Å, 2 Sn at 2.97 Å and 6 Ca at 3.22 to 3.80 Å"}, "lowest_mixture_of_other_formulas": [{"formula": "CaZnSn", "space_group": "P6_3mc", "share_of_atoms": 0.667, "formation_energy_eV_per_atom": -0.59, "structure_is_from": "the Materials Project"}, {"formula": "CaSn2", "space_group": "R-3m", "share_of_atoms": 0.333, "formation_energy_eV_per_atom": -0.548, "structure_is_by_analogy": true}], "energy_above_that_mixture_meV_per_atom": 36}, "structure": {"cell": {"a": 12.044, "b": 4.501, "c": 8.779, "beta": 103.82}, "sites": [["Ca", "2a", 0, 0, 0], ["Ca", "4i", 0.3809, 0, 0.3026], ["Zn", "4i", 0.2925, 0, 0.6142], ["Sn", "4i", 0.0789, 0, 0.3886], ["Sn", "4i", 0.2979, 0, 0.9261]], "relaxed_in": "r²SCAN", "before_relaxation": {"source": "a calculated one from the Alexandria database", "space_group": "C2/m", "cell": {"a": 12.006, "b": 4.557, "c": 8.852, "beta": 103.62}, "sites": [["Ca", "2a", 0, 0, 0], ["Ca", "4i", 0.3797, 0, 0.3025], ["Zn", "4i", 0.291, 0, 0.612], ["Sn", "4i", 0.0774, 0, 0.3854], ["Sn", "4i", 0.2979, 0, 0.9247]]}}, "notes_on_the_results": {"notes": ["The relaxed crystal is itself among the listed phases, one from Alexandria.", "No moments survive from a start with parallel spins.", "Its electrons could fill whole bands, but these overlap the next by at least 1.09 eV."]}, "run_times": {"relaxation_and_ground_state": ["The learned potential PET-MAD, first guess at the structure, which DFT may not use (9 atoms): 12 s on 4 vCPUs (Intel Xeon).", "r²SCAN single point, 2 runs (9 atoms): 13 s (162 k-points, light settings) and 15 s (50 k-points, spin-polarised) on 4 vCPUs (AMD EPYC).", "r²SCAN single point, 2 runs (9 atoms): 12 s (400 k-points) and 12 s (162 k-points, spin-polarised, light settings) on 16 vCPUs (AMD EPYC).", "r²SCAN relaxation (9 atoms, 200 k-points, 6 steps): 14 s on 16 vCPUs (AMD EPYC).", "r²SCAN single point with band energies (9 atoms, 200 k-points, bands at 264 k-points): 16 s on 16 vCPUs (AMD EPYC).", "r²SCAN single point with density of states (9 atoms, 108 k-points, 864-point k-mesh for the density of states): 13 s on 16 vCPUs (Intel Xeon).", "r²SCAN+SOC single point with density of states (9 atoms, 108 k-points, 864-point k-mesh for the density of states): 44 s on 16 vCPUs (AMD EPYC).", "Together these used 32 vCPU-minutes."]}}